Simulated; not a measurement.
{"material": "amorphous Al₅₀B₅₀ oxide", "family": "silicate glasses and oxynitrides", "design": {"base": "Al", "second": "B", "second_percent": 50, "third": null, "third_percent": 0, "fourth": null, "fourth_percent": 0, "nitrogen": 0}, "nominal_atomic_percent": {"Al": 20.0, "B": 20.0, "O": 60.0}, "method": "One cell of this glass, which learned potentials quenched from the melt and DFT then relaxed. One cell's values scatter about the glass's. Springs kept the hot anions from pairing. So fast a quench leaves more disorder than a real glass has, and the composition may really crystallise or unmix. VASP then calculated the cells in r²SCAN+rVV10 at one k-point, without spin. A learned potential proposes how the ions follow a strain or a field, and directions in which it slides are pinned. That can leave one cell's modulus a fifth too high. The moduli are Voigt's averages, an upper bound. Neighbours are counted within 1.32 times the cation's usual distance to its three nearest anions, and their means are over the cations. The mean bond length averages each kind of bond's median. The formation energy is from the elements' crystals and molecules, with no correction. The electrons' responses are plain r²SCAN's. The spectrum is of independent electrons on a finer mesh, with the empty bands raised by HSE06's shift. Tauc's line is fitted where α is 30,000 to 200,000 per cm, and no gap is given where it ends well below the cells' lowest transitions. The index is at 633 nm, from ε∞ in a finite field, with that spectrum's dispersion.", "check_against_measurements": {"summary": "Against measurements on dense films and bulk glasses of oxides and oxynitrides, this method's mean error, and its root-mean-square error in a change, were: density 1% low and 5% (45 cases); Young's modulus 18% low and 21% (29 cases); index 1% high and 3% (34 cases); dielectric constant κ 3% low and 37% (76 cases); Tauc gap 13% low and 23% (31 cases, and 1 with no value). Over amorphous materials of all sorts, they were 1% high and 2% for 50 bond lengths, and 1% high and 13% for 53 coordination numbers. No formation energy or thermal conductivity was compared.", "properties": {"density": {"bar": "met", "least_change_taken_as_resolved": "12%"}, "Young's modulus": {"bar": "missed, with an error in a change of 21% (23% among films), against a bar of 11% and 64% for predicting no change", "least_change_taken_as_resolved": "26%"}, "refractive index": {"bar": "missed, with an error in a change of 4.1% among films, against a bar of 3.5% and 19% for predicting no change", "least_change_taken_as_resolved": "7%"}, "dielectric constant κ": {"bar": "missed, with an error in a change of 37% (45% among films), against a bar of 15% and 90% for predicting no change", "least_change_taken_as_resolved": "45%"}, "Tauc gap": {"bar": "missed, with an error in a change of 23%, against a bar of 9% and 39% for predicting no change", "least_change_taken_as_resolved": "26%"}, "mean bond length": {"bar": "missed, with an error in a change of 2.7% among films, against a bar of 2% and 22% for predicting no change", "least_change_taken_as_resolved": "4%"}, "mean coordination number": {"bar": "missed, with an error in a change of 13% (15% among films), against a bar of 10% and 69% for predicting no change", "least_change_taken_as_resolved": "17%"}}}, "atoms_in_the_cell": {"Al": 20, "B": 20, "O": 60}, "density_g_per_cm3": 2.593, "youngs_modulus_gpa": 98.267, "mean_coordination": 3.975, "mean_bond_length_angstrom": 1.65, "formation_energy_ev_per_atom": -2.851, "static_dielectric_constant": 6.375, "refractive_index": 1.587, "tauc_gap_ev": 6.934, "bulk_modulus_gpa": 76.765, "shear_modulus_gpa": 38.187, "electronic_dielectric_constant": 2.489, "hse06_gap_between_levels_at_gamma_ev": 6.272, "failures": [], "structure_from_the_learned_potential": {"cubic_cell_side_angstrom": 10.34, "positions_angstrom": {"Al": [[2.314, 3.288, 7.302], [10.078, 9.739, 6.842], [7.469, 9.126, 3.025], [5.686, 6.668, 2.213], [7.674, 4.854, 5.972], [9.737, 6.717, 2.62], [1.653, 9.364, 1.15], [2.828, 9.4, 6.121], [7.23, 5.028, 8.733], [2.403, 6.335, 2.298], [7.866, 2.806, 4.115], [6.347, 7.745, 5.336], [1.002, 7.175, 5.153], [3.514, 7.926, 10.068], [5.417, 9.776, 7.937], [7.066, 3.962, 0.984], [4.556, 2.84, 9.217], [7.805, 0.776, 1.103], [10.337, 4.929, 7.641], [6.006, 8.846, 0.103]], "B": [[9.498, 5.486, 10.305], [9.959, 0.218, 9.923], [9.75, 9.634, 2.222], [9.858, 2.404, 6.298], [4.349, 4.338, 2.747], [1.163, 9.315, 8.683], [5.412, 3.892, 7.016], [3.58, 6.566, 5.382], [3.821, 1.064, 1.415], [1.131, 9.638, 4.188], [1.609, 2.066, 9.702], [8.962, 7.201, 6.329], [6.908, 7.933, 8.239], [6.084, 1.633, 7.153], [3.026, 4.031, 4.797], [7.802, 4.909, 3.158], [2.685, 5.501, 8.832], [6.977, 0.363, 5.256], [5.343, 2.246, 1.608], [2.046, 4.179, 0.505]], "O": [[7.236, 6.786, 8.819], [6.033, 3.963, 9.661], [3.191, 6.724, 8.85], [6.959, 5.49, 2.069], [8.856, 5.676, 3.622], [10.238, 9.648, 0.824], [7.821, 6.666, 5.77], [2.618, 2.254, 8.74], [6.148, 8.191, 7.107], [7.028, 1.34, 4.355], [8.93, 8.421, 6.822], [5.261, 3.668, 1.984], [4.563, 9.268, 9.493], [1.832, 4.878, 1.618], [0.033, 5.461, 9.285], [2.275, 10.128, 4.63], [1.501, 9.391, 7.337], [3.621, 3.649, 3.627], [9.078, 8.374, 2.648], [6.736, 0.535, 6.625], [6.066, 2.796, 6.464], [0.389, 3.196, 7.083], [1.058, 6.779, 3.424], [10.119, 9.572, 8.77], [1.41, 2.986, 0.354], [2.601, 3.091, 5.613], [2.796, 0.29, 1.275], [6.35, 7.746, 3.411], [2.605, 7.809, 1.373], [2.855, 5.412, 5.078], [10.188, 6.413, 6.302], [0.327, 8.877, 5.065], [1.939, 8.919, 9.695], [6.685, 2.114, 1.127], [6.965, 9.131, 8.986], [2.66, 7.599, 5.686], [4.259, 9.989, 6.689], [8.549, 4.701, 7.504], [7.155, 9.412, 4.824], [4.172, 5.738, 2.603], [8.771, 0.883, 10.047], [8.169, 3.575, 2.535], [2.988, 4.612, 9.895], [7.016, 4.399, 4.383], [6.161, 5.009, 7.048], [9.766, 6.284, 0.999], [0.766, 9.711, 2.855], [5.186, 7.43, 0.721], [8.321, 4.697, 10.213], [0.825, 1.002, 9.633], [6.779, 9.663, 1.418], [5.489, 1.403, 8.355], [4.757, 1.224, 2.405], [9.856, 1.049, 6.352], [4.221, 3.721, 7.637], [4.302, 2.056, 0.472], [4.866, 6.758, 5.267], [8.758, 0.284, 2.551], [8.986, 3.099, 5.457], [1.928, 4.993, 7.76]]}}, "structure_relaxed_by_dft": {"cubic_cell_side_angstrom": 10.319, "positions_angstrom": {"Al": [[2.299, 3.266, 7.268], [10.055, 9.705, 6.819], [7.446, 9.118, 3.037], [5.676, 6.664, 2.211], [7.674, 4.814, 5.957], [9.715, 6.709, 2.614], [1.65, 9.349, 1.158], [2.835, 9.371, 6.117], [7.216, 5.03, 8.716], [2.404, 6.34, 2.291], [7.832, 2.791, 4.093], [6.338, 7.713, 5.336], [1.0, 7.145, 5.141], [3.514, 7.924, 10.051], [5.43, 9.772, 7.922], [7.046, 3.96, 0.972], [4.499, 2.886, 9.207], [7.788, 0.788, 1.11], [0.007, 4.919, 7.627], [6.004, 8.835, 0.106]], "B": [[9.485, 5.478, 10.285], [9.927, 0.209, 9.897], [9.727, 9.62, 2.226], [9.822, 2.392, 6.287], [4.334, 4.339, 2.737], [1.159, 9.293, 8.667], [5.399, 3.905, 6.996], [3.576, 6.538, 5.377], [3.795, 1.08, 1.422], [1.126, 9.629, 4.192], [1.601, 2.05, 9.671], [8.94, 7.168, 6.321], [6.933, 7.929, 8.226], [6.072, 1.649, 7.153], [2.996, 4.003, 4.772], [7.789, 4.894, 3.145], [2.711, 5.473, 8.802], [6.961, 0.357, 5.266], [5.323, 2.252, 1.595], [2.063, 4.161, 0.489]], "O": [[7.263, 6.783, 8.811], [6.004, 3.985, 9.64], [3.203, 6.7, 8.85], [6.951, 5.489, 2.059], [8.862, 5.639, 3.613], [10.212, 9.626, 0.826], [7.809, 6.632, 5.746], [2.61, 2.238, 8.703], [6.157, 8.177, 7.098], [6.995, 1.331, 4.357], [8.914, 8.382, 6.83], [5.25, 3.676, 1.973], [4.564, 9.262, 9.472], [1.851, 4.899, 1.573], [0.059, 5.43, 9.276], [2.263, 10.129, 4.648], [1.504, 9.38, 7.323], [3.595, 3.635, 3.6], [9.052, 8.36, 2.661], [6.731, 0.54, 6.64], [6.061, 2.805, 6.447], [0.382, 3.184, 7.062], [1.057, 6.766, 3.411], [10.089, 9.537, 8.747], [1.416, 2.971, 0.348], [2.565, 3.057, 5.579], [2.768, 0.313, 1.27], [6.336, 7.732, 3.414], [2.618, 7.816, 1.385], [2.841, 5.385, 5.074], [10.178, 6.382, 6.289], [0.323, 8.851, 5.066], [1.938, 8.899, 9.681], [6.661, 2.113, 1.104], [6.97, 9.132, 8.977], [2.655, 7.581, 5.669], [4.279, 9.949, 6.663], [8.541, 4.693, 7.497], [7.142, 9.385, 4.836], [4.161, 5.741, 2.607], [8.745, 0.888, 10.029], [8.146, 3.551, 2.52], [3.038, 4.549, 9.85], [6.987, 4.382, 4.369], [6.162, 5.01, 7.042], [9.731, 6.297, 0.991], [0.766, 9.695, 2.858], [5.181, 7.416, 0.714], [8.307, 4.684, 10.192], [0.816, 0.987, 9.597], [6.764, 9.654, 1.429], [5.461, 1.429, 8.347], [4.738, 1.233, 2.409], [9.825, 1.036, 6.329], [4.198, 3.732, 7.594], [4.277, 2.075, 0.473], [4.864, 6.726, 5.273], [8.739, 0.299, 2.56], [8.937, 3.095, 5.454], [1.932, 4.973, 7.743]]}}, "run_times": ["melt and quench on the learned potential PET-MAD-S 1.6, 4 runs (100 atoms): 7,125 to 7,289 s each on 4 vCPUs (AMD EPYC).", "r²SCAN+rVV10 relaxation in VASP, 6 runs (100 atoms): 198 to 634 s each on 16 vCPUs (AMD EPYC, Intel Xeon).", "r²SCAN response to a field in VASP, 4 runs (100 atoms): 529 to 876 s each on 16 vCPUs (AMD EPYC, Intel Xeon).", "r²SCAN+rVV10 force constants in VASP, 4 runs (100 atoms): 383 to 854 s each on 16 vCPUs (AMD EPYC, Intel Xeon).", "r²SCAN+rVV10 elastic constants in VASP, 5 runs (100 atoms): 502 to 876 s each on 16 vCPUs (AMD EPYC, Intel Xeon).", "HSE06 levels in VASP, 4 runs (100 atoms): 110 to 134 s each on 16 vCPUs (AMD EPYC, Intel Xeon).", "r²SCAN optical spectrum in VASP, 4 runs (100 atoms): 277 to 519 s each on 16 vCPUs (AMD EPYC, Intel Xeon).", "melt and quench on the learned potential PET-MAD-S 1.6 (with VASP's single points, to correct its pressure), 2 runs (100 atoms): 4,114 to 4,226 s each on 4 vCPUs (Intel Xeon).", "r²SCAN response to a field in VASP (again, by damped steps, as the Born charges had missed their sum rule) (100 atoms): 1,241 s on 16 vCPUs (AMD EPYC).", "r²SCAN+rVV10 elastic constants in VASP, with no result: 786 s on 16 vCPUs (AMD EPYC)."]}